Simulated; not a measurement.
{"formula": "C7H5Cl2O2Re", "space_group": "P2_1/m", "property": "Bader charges", "method": {"name": "r²SCAN+rVV10, with Bader's analysis of the density", "program": "our DFT code", "known_error": "In our tests on over 100 crystals, our DFT code's and VASP's mean charges of an element differed by 0.01 e in the median, and by about 0.3 e at most, in perchlorates, where our DFT code's match a calculation with all the electrons."}, "notes": ["Sites are numbered by element in the order of the structure's list, and are given only where an element's atoms differ by 0.05 e or more.", "A Bader charge is not an oxidation state: in a salt it's usually smaller, and in an alloy it also counts how the atoms share the space.", "Our own script averages the atoms' charges, and gives any maximum of the density on a bond between two like atoms of a non-metal or metalloid to those atoms.", "The values leave out spin–orbit coupling.", "The remaining notes are on the crystal's structure and ground state.", "In a crystal of molecules, the gap in r²SCAN+rVV10 was typically 35 to 45% narrower than by G₀W₀ in our tests."], "structure": {"cell": {"a": 6.127, "b": 11.831, "c": 6.129, "beta": 106.59}, "sites": [["Re", "2e", 0.0247, 0.25, 0.4919], ["H", "2e", 0.632, 0.25, 0.6639], ["H", "4f", 0.098, 0.5656, 0.2395], ["H", "4f", 0.3364, 0.1367, 0.9259], ["C", "2e", 0.8152, 0.25, 0.7307], ["C", "4f", 0.0408, 0.6525, 0.2184], ["C", "4f", 0.1888, 0.1907, 0.8755], ["C", "4f", 0.1687, 0.6471, 0.7169], ["O", "4f", 0.2829, 0.585, 0.844], ["Cl", "4f", 0.3001, 0.1165, 0.418]], "relaxed_in": "r²SCAN+rVV10", "starting_structure": "a measured one from the Crystallography Open Database"}, "values": {"mean_charges_e": {"Re": 1.52, "H": 0.16, "C": 0.17, "O": -1.19, "Cl": -0.56}, "charges_of_unlike_sites_e": {"C1": -0.16, "C2": -0.17, "C3": -0.11, "C4": 0.95}, "mean_basin_volumes_Å3": {"Re": 13.5, "H": 5.7, "C": 10.0, "O": 19.3, "Cl": 30.2}}, "ground_state": {"method": "r²SCAN+rVV10", "program": "our DFT code", "energy_above_hull_meV_per_atom": 233, "magnetic_order": "none"}, "notes_on_the_results": {"notes": ["The remaining notes are on the crystal's structure and ground state.", "Its volume ends 7% smaller than in the measured structure from which it began. The calculation leaves out thermal and zero-point expansion."]}, "run_times": {"this_property": ["Our DFT code, r²SCAN+rVV10 single point with Bader charges (34 atoms, 108 k-points): 22 s on 16 vCPUs (AMD EPYC)."]}}